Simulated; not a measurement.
{"formula": "Li4OsH6", "space_group": "R-3c", "property": "electronic permittivity and Born charges", "method": {"name": "HSE06 perturbation theory, with the ions held, on the structure from r²SCAN", "program": "dft", "known_error": "In our tests of HSE06 on 19 crystals without moments, the electronic permittivity was typically 2% from the measured one, and at worst 35% too low."}, "notes": ["The indices and the reflectance, at normal incidence, hold well below the gap and above the vibrations, and the polarisability is by Clausius and Mossotti's relation. A single permittivity is a mean over directions, and the single index and the reflectance follow from the mean electronic permittivity. The principal indices are listed lowest first, and the birefringence is their spread.", "Tensors have x along a and y in the plane of a and b, and a Born tensor is that of the atom at its site's listed position, with a row for each direction of the field. An element's sites are numbered in the structure's order.", "The structure's stability wasn't tested in HSE06.", "The values leave out spin–orbit coupling.", "The remaining notes are on the crystal's structure and ground state.", "The gap in r²SCAN is typically 20 to 30% too narrow, by our tests.", "With spin–orbit coupling a gap in r²SCAN is usually too narrow, so it needn't be nearer the real one than the gap without."], "values": {"electronic_permittivity": 3.84, "refractive_index": 1.96, "principal_refractive_indices": [1.953, 1.953, 1.972], "birefringence": 0.02, "reflectance_below_the_gap": 0.105, "electronic_polarisability_Å3_per_formula_unit": 11.4, "electronic_permittivity_tensor": [[3.81, 0, 0], [0, 3.81, 0], [0, 0, 3.89]], "born_charges_e": [{"site": "Li1", "mean": 0.92, "tensor": [[0.69, 0, 0], [0, 0.69, 0], [0, 0, 1.36]]}, {"site": "Li2", "mean": 1.07, "tensor": [[1.01, 0, 0], [0, 1.27, 0.21], [0, 0.19, 0.92]]}, {"site": "Os", "mean": -2.16, "tensor": [[-2.22, -0.15, 0], [0.15, -2.22, 0], [0, 0, -2.04]]}, {"site": "H", "mean": -0.33, "tensor": [[0, 0.27, -0.2], [0.21, -0.63, 0.51], [-0.16, 0.55, -0.35]]}]}, "structure": {"cell": {"a": 8.201, "c": 10.082}, "sites": [["Li", "6a", 0, 0, 0.25], ["Li", "18e", 0.4022, 0, 0.25], ["Os", "6b", 0, 0, 0], ["H", "36f", 0.0461, 0.1892, 0.4015]], "relaxed_in": "r²SCAN", "starting_structure": "a calculated one from the Materials Project"}, "ground_state": {"method": "r²SCAN", "program": "dft", "energy_above_hull_meV_per_atom": 0, "magnetic_order": "none"}, "run_times": {"this_property": ["HSE06 single point (22 atoms, 3×3×3 k-mesh): 8 s on 16 vCPUs (AMD EPYC).", "HSE06 DFPT permittivity and Born charges with their ground state (22 atoms, 3×3×3 k-mesh, further k-points of its own for the field's response): 30 s on 16 vCPUs (AMD EPYC).", "Together these used 10 vCPU-minutes."]}}